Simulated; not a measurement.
{"material": "amorphous SiO₂/largely crystalline HfO₂ with an oxide layer of 75% Li and 25% Y", "family": "dipole layers between amorphous silica and largely crystalline hafnia", "design": {"dopant": "Y", "codopant": "Li", "share": 75}, "added_cations_1e14_per_cm2": {"Li": 5.44, "Y": 1.81}, "method": "Learned potentials made this structure. NEP89 quenched the two films, and PET-MAD relaxed them, and then, with every mass set to 25 u, melted the middle of the stack at 5000 K, held it at 3200 K for 4.5 ps, cooled it to 1400 K in 9 ps and then to 100 K, and relaxed it. r²SCAN at 500 eV (PAW, Γ point, dipole correction) then relaxed it for up to 12 steps, towards 0.12 eV/Å. Atoms tagged 0 stayed where the potentials put them, and those tagged 2 moved as one body. The undoped stacks' and crystalline oxides' values were calculated beforehand in the DFT code, with the same PAW files. A threshold shift is the vacuum step of a blank, which is the same stack with a layer of HfO₂, less this stack's.", "check_against_measurements": "This method missed its check: for six elements, differences between mean shifts were 0.32 V off, where 0.25 was allowed and predicting no change gives 0.44. That supports a large change's direction, and not its size. The other quantities are unchecked. No measured shift was compared for Li. Measured with Y alone, in other stacks: −0.14 V for 0.1 nm of its oxide, and −0.22 V for 0.7 nm (Zheng et al., IEEE Transactions on Electron Devices, 2022).", "limits": "There is no silicon channel, gate metal or fixed charge, and the layer was put at the interface by hand. The potentials have no explicit long-range electrostatics. PET-MAD's energies favour large dipoles more than r²SCAN's do, so it probably exaggerates differences between layers. The slab's free faces can set its gap. The melt's height is fixed by an assumed volume for each oxide, which the added thickness mostly repeats.", "note": "This is one small glass. Its step scatters from glass to glass by 0.6 to 1.2 V, depending on the layer, so only the mean of many is a prediction. A state's shares are as the DFT code divides it among the atoms, and another division would give other shares.", "zero_of_the_shifts": "The blank only adds HfO₂ to HfO₂, which should shift nothing, yet its vacuum step lies 0.26 ± 0.05 V from that of the stack with no layer, for an unknown cause. So the zero of these shifts is unsure by about that much, and those from the blank were mostly more negative than the measured ones.", "threshold_shift_of_all_cells_V": {"mean": -0.751, "standard_error": 0.082, "cells": 127, "mean_from_the_stack_with_no_layer": -0.49}, "r2SCAN": {"vacuum_step_hafnia_less_silica_eV": -1.264, "slab_gap_eV": 4.127, "highest_filled_state_shares": {"Si": 0.05, "O": 0.93, "Hf": 0.0, "Li": 0.01, "Y": 0.0}, "lowest_empty_state_shares": {"Si": 0.0, "O": 0.39, "Hf": 0.6, "Li": 0.0, "Y": 0.0}, "threshold_shift_V": -0.649, "largest_force_left_eV_per_angstrom": 0.083, "dopants": {"Li": {"effective_coordination_number": 3.0, "oxygen_bond_angstrom": 1.934, "share_of_its_oxygens_on_Si": 0.83, "share_of_its_oxygens_on_Hf": 0.42}, "Y": {"effective_coordination_number": 6.17, "oxygen_bond_angstrom": 2.298, "share_of_its_oxygens_on_Si": 0.45, "share_of_its_oxygens_on_Hf": 0.73}}, "Si_O_Si_bridges": 41, "oxygens_on_one_Si": 14, "O_O_bonds": 0}, "structure_from_the_learned_potentials": {"cell_angstrom": [10.5, 10.5, 28.0], "elements": "Si Si O O O O Si Si O Si Si Si O O Si O O O O O Si Si Si O Si Si O O Si Si O Si O O O O O Si Si O O O O O O O O O O O Si O Si O O O Si O O O Si O O O O O O O O Si Si O O O O O O O O Hf Hf O Hf Hf O O Hf O O Hf Hf O O O Hf O O O O O O O Hf O O Hf Hf Hf Hf O O Hf Hf O O O Hf Hf O O O O O O Hf O O Hf Hf O O O O Hf O O Hf O O O Hf O Hf O O Li Li Li Y Li Li Li O Y O O O O", "tags": "01010001011101111101010101100000111011110001101110110101101000011001101012222211222222211221121212121111111222211221222111212212121221111122111111111111111111", "positions_angstrom": [[0.085, 1.847, 6.366], [1.093, 8.297, 9.51], [5.733, 1.923, 9.029], [2.44, 2.038, 11.765], [9.48, 2.924, 5.735], [9.494, 8.159, 6.306], [8.336, 3.964, 6.362], [1.504, 1.99, 13.1], [6.788, 7.422, 6.076], [3.084, 3.586, 11.389], [6.854, 2.133, 10.179], [4.754, 9.592, 13.444], [6.843, 3.628, 5.787], [5.294, 8.355, 12.43], [5.823, 7.784, 10.989], [2.183, 2.621, 14.389], [5.781, 6.154, 11.193], [9.882, 2.063, 15.348], [8.656, 5.58, 6.257], [0.754, 6.298, 15.633], [0.212, 9.227, 6.657], [0.203, 4.132, 11.457], [4.4, 2.756, 8.634], [0.714, 0.61, 13.524], [8.275, 7.118, 6.738], [8.561, 7.286, 9.895], [1.687, 9.137, 10.703], [4.267, 8.167, 5.295], [3.259, 9.254, 6.045], [3.869, 7.798, 8.413], [1.657, 8.867, 5.934], [5.261, 3.991, 6.048], [0.228, 4.006, 17.0], [8.267, 5.79, 10.45], [1.622, 8.268, 14.148], [4.216, 2.88, 5.423], [7.397, 8.194, 10.665], [6.995, 1.199, 13.126], [7.018, 5.118, 11.225], [3.662, 3.314, 9.907], [1.594, 2.156, 5.817], [10.28, 0.24, 6.17], [2.362, 7.375, 8.841], [4.825, 8.092, 9.734], [6.089, 10.49, 13.656], [8.092, 7.309, 8.358], [8.3, 1.7, 9.565], [4.037, 4.193, 12.452], [6.745, 3.702, 10.572], [3.715, 9.208, 7.615], [8.874, 5.771, 13.346], [9.613, 9.834, 15.174], [5.203, 6.975, 5.974], [7.517, 4.971, 12.789], [8.313, 3.641, 7.942], [9.967, 3.589, 10.116], [9.77, 0.743, 14.387], [0.012, 2.103, 7.968], [10.168, 7.534, 10.019], [4.516, 6.73, 7.414], [3.172, 1.799, 6.094], [5.078, 5.465, 5.348], [3.427, 1.845, 7.705], [0.239, 3.022, 12.698], [1.732, 4.505, 11.139], [3.462, 0.288, 5.538], [4.916, 3.97, 7.66], [8.576, 0.871, 13.3], [6.625, 1.316, 11.542], [9.313, 2.744, 8.836], [2.046, 7.247, 15.3], [0.502, 9.185, 8.276], [5.365, 0.694, 16.949], [4.318, 4.206, 20.892], [1.841, 2.451, 22.65], [4.65, 5.956, 22.704], [9.9, 2.449, 22.705], [1.842, 5.954, 22.651], [5.138, 7.616, 17.008], [9.552, 2.294, 17.464], [3.207, 9.453, 21.177], [7.09, 9.455, 22.649], [5.795, 7.702, 22.279], [0.544, 4.198, 22.28], [4.318, 0.704, 20.893], [1.79, 7.704, 20.692], [0.543, 7.7, 22.279], [2.506, 8.008, 16.723], [9.028, 4.885, 14.741], [0.546, 0.699, 22.28], [8.458, 9.452, 21.177], [8.1, 3.963, 16.948], [8.065, 0.785, 17.081], [9.57, 0.701, 20.892], [7.092, 4.07, 15.106], [7.04, 7.7, 20.692], [6.69, 2.526, 13.997], [1.841, 9.451, 22.65], [10.467, 8.123, 17.749], [7.092, 5.955, 22.652], [0.54, 2.495, 18.874], [7.902, 7.759, 16.86], [6.875, 4.116, 18.591], [5.668, 5.7, 18.377], [5.658, 2.452, 18.795], [1.699, 7.542, 18.608], [1.675, 4.244, 18.547], [3.207, 5.956, 21.178], [5.793, 0.702, 22.28], [4.649, 9.452, 22.704], [7.088, 2.451, 22.649], [4.206, 9.462, 17.022], [9.14, 9.473, 17.157], [9.901, 5.95, 22.702], [1.79, 4.203, 20.694], [2.735, 9.428, 18.944], [8.457, 2.449, 21.178], [8.458, 5.95, 21.177], [4.647, 2.456, 22.705], [5.586, 9.396, 18.662], [3.034, 2.438, 19.016], [8.115, 5.933, 18.995], [9.568, 4.198, 20.893], [8.243, 2.452, 19.07], [3.208, 2.455, 21.177], [7.04, 0.702, 20.693], [3.078, 4.155, 16.999], [5.792, 4.204, 22.281], [1.713, 0.795, 18.614], [7.038, 4.204, 20.694], [8.127, 9.445, 18.998], [1.79, 0.705, 20.692], [9.569, 7.701, 20.89], [6.652, 7.59, 18.496], [5.581, 3.756, 16.544], [2.981, 5.985, 18.996], [6.724, 0.633, 18.564], [8.665, 7.28, 13.721], [4.319, 7.704, 20.891], [9.9, 9.45, 22.704], [4.231, 2.363, 17.328], [0.502, 5.866, 18.76], [4.577, 5.683, 16.55], [2.875, 0.769, 16.971], [0.04, 0.396, 17.646], [7.152, 7.462, 14.991], [2.726, 0.138, 11.103], [2.171, 8.667, 12.39], [9.529, 6.045, 17.19], [4.449, 5.651, 13.426], [2.323, 10.037, 14.378], [10.17, 8.319, 14.108], [6.01, 5.744, 15.054], [0.76, 4.127, 14.942], [4.33, 9.243, 14.99], [3.286, 6.215, 14.996], [3.423, 10.15, 12.775], [10.106, 5.392, 12.335]]}, "structure_after_r2SCAN": {"cell_angstrom": [10.5, 10.5, 28.0], "elements": "Si Si O O O O Si Si O Si Si Si O O Si O O O O O Si Si Si O Si Si O O Si Si O Si O O O O O Si Si O O O O O O O O O O O Si O Si O O O Si O O O Si O O O O O O O O Si Si O O O O O O O O Hf Hf O Hf Hf O O Hf O O Hf Hf O O O Hf O O O O O O O Hf O O Hf Hf Hf Hf O O Hf Hf O O O Hf Hf O O O O O O Hf O O Hf Hf O O O O Hf O O Hf O O O Hf O Hf O O Li Li Li Y Li Li Li O Y O O O O", "tags": "01010001011101111101010101100000111011110001101110110101101000011001101012222211222222211221121212121111111222211221222111212212121221111122111111111111111111", "positions_angstrom": [[0.085, 1.847, 6.366], [1.087, 8.283, 9.491], [5.733, 1.923, 9.029], [2.523, 1.831, 11.641], [9.48, 2.924, 5.735], [9.494, 8.159, 6.306], [8.336, 3.964, 6.362], [1.558, 1.653, 12.945], [6.788, 7.422, 6.076], [3.16, 3.404, 11.414], [6.89, 1.978, 10.13], [4.772, 9.297, 13.353], [6.843, 3.628, 5.787], [5.258, 8.025, 12.378], [5.838, 7.602, 10.915], [2.213, 2.234, 14.268], [5.804, 5.962, 10.979], [9.871, 1.662, 15.105], [8.656, 5.58, 6.257], [0.694, 5.92, 15.406], [0.212, 9.227, 6.657], [0.269, 3.93, 11.464], [4.4, 2.756, 8.634], [0.752, 0.266, 13.291], [8.275, 7.118, 6.738], [8.587, 7.208, 9.884], [1.686, 9.119, 10.676], [4.267, 8.167, 5.295], [3.259, 9.254, 6.045], [3.869, 7.798, 8.413], [1.657, 8.867, 5.934], [5.261, 3.991, 6.048], [0.085, 3.59, 16.775], [8.335, 5.688, 10.406], [1.611, 7.931, 13.921], [4.216, 2.88, 5.423], [7.405, 8.063, 10.685], [7.041, 0.832, 12.932], [7.074, 4.981, 11.132], [3.671, 3.335, 9.892], [1.594, 2.156, 5.817], [10.28, 0.24, 6.17], [2.362, 7.375, 8.841], [4.837, 8.057, 9.718], [6.142, 10.146, 13.527], [8.092, 7.309, 8.358], [8.344, 1.624, 9.502], [4.173, 3.914, 12.472], [6.869, 3.519, 10.59], [3.715, 9.208, 7.615], [8.865, 5.527, 13.317], [9.638, 9.462, 14.917], [5.203, 6.975, 5.974], [7.493, 4.807, 12.709], [8.313, 3.641, 7.942], [10.013, 3.541, 10.097], [9.795, 0.363, 14.128], [0.012, 2.103, 7.968], [10.187, 7.483, 10.003], [4.516, 6.73, 7.414], [3.172, 1.799, 6.094], [5.078, 5.465, 5.348], [3.427, 1.845, 7.705], [0.285, 2.705, 12.579], [1.804, 4.341, 11.269], [3.462, 0.288, 5.538], [4.916, 3.97, 7.66], [8.619, 0.474, 13.017], [6.61, 1.004, 11.373], [9.313, 2.744, 8.836], [1.973, 6.872, 15.056], [0.502, 9.185, 8.276], [5.25, 0.245, 16.712], [4.211, 3.724, 20.6], [1.734, 1.968, 22.358], [4.543, 5.473, 22.411], [9.793, 1.966, 22.412], [1.734, 5.471, 22.358], [4.996, 7.16, 16.833], [9.444, 1.834, 17.184], [3.1, 8.97, 20.884], [6.983, 8.972, 22.356], [5.688, 7.219, 21.986], [0.437, 3.716, 21.987], [4.211, 0.221, 20.601], [1.683, 7.221, 20.399], [0.436, 7.217, 21.986], [2.412, 7.621, 16.478], [8.95, 4.596, 14.671], [0.439, 0.216, 21.987], [8.351, 8.969, 20.884], [7.966, 3.479, 16.687], [7.955, 0.322, 16.767], [9.463, 0.218, 20.6], [6.99, 3.74, 14.874], [6.933, 7.217, 20.399], [6.784, 2.177, 13.767], [1.734, 8.969, 22.358], [10.357, 7.674, 17.48], [6.985, 5.472, 22.359], [0.435, 2.026, 18.589], [7.775, 7.324, 16.59], [6.76, 3.649, 18.322], [5.566, 5.224, 18.122], [5.537, 2.013, 18.49], [1.584, 7.076, 18.327], [1.544, 3.785, 18.274], [3.1, 5.473, 20.885], [5.686, 0.219, 21.987], [4.542, 8.97, 22.411], [6.981, 1.969, 22.356], [4.112, 9.008, 16.86], [9.039, 9.016, 16.85], [9.794, 5.467, 22.409], [1.683, 3.72, 20.401], [2.648, 8.969, 18.683], [8.35, 1.967, 20.886], [8.351, 5.468, 20.884], [4.54, 1.973, 22.413], [5.506, 8.955, 18.441], [2.929, 1.96, 18.715], [8.008, 5.466, 18.719], [9.461, 3.715, 20.601], [8.124, 1.956, 18.786], [3.1, 1.972, 20.884], [6.933, 0.219, 20.4], [2.908, 3.703, 16.704], [5.686, 3.721, 21.988], [1.602, 0.328, 18.32], [6.931, 3.721, 20.402], [8.041, 8.988, 18.706], [1.683, 0.222, 20.4], [9.462, 7.218, 20.597], [6.553, 7.137, 18.231], [5.427, 3.321, 16.221], [2.885, 5.521, 18.679], [6.637, 0.197, 18.275], [8.641, 7.04, 13.633], [4.212, 7.222, 20.598], [9.793, 8.967, 22.411], [4.106, 1.909, 17.012], [0.395, 5.419, 18.515], [4.435, 5.237, 16.334], [2.746, 0.298, 16.664], [-0.093, -0.067, 17.417], [7.007, 7.127, 14.775], [2.893, -0.017, 10.999], [2.233, 8.484, 12.261], [9.413, 5.617, 16.928], [4.492, 5.47, 13.325], [2.322, 9.724, 14.306], [10.189, 8.049, 13.78], [5.908, 5.415, 14.883], [0.782, 3.761, 14.786], [4.328, 8.841, 14.84], [3.196, 5.824, 14.768], [3.476, 9.941, 12.697], [10.141, 5.124, 12.385]]}, "run_times": ["melt and quench of 2 cells with the learned potential PET-MAD, 64 runs (158 atoms): 1,985 to 5,179 s each on 4 vCPUs (AMD EPYC, Intel Xeon).", "r²SCAN relaxation, 127 runs (158 atoms): 90 to 595 s each on 16 vCPUs (AMD EPYC, Intel Xeon).", "HSE06 single point, 4 runs (158 atoms): 403 to 1,016 s each on 16 vCPUs (AMD EPYC, Intel Xeon)."]}